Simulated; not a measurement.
{"formula": "Ti3Ga2O", "space_group": "P4_132", "property": "Bader charges", "method": {"name": "r²SCAN, with Bader's analysis of the density", "program": "our DFT code", "known_error": "In our tests on over 100 crystals, our DFT code's and VASP's mean charges of an element differed by 0.01 e in the median, and by about 0.3 e at most, in perchlorates, where our DFT code's match a calculation with all the electrons."}, "notes": ["A Bader charge is not an oxidation state: in a salt it's usually smaller, and in an alloy it also counts how the atoms share the space.", "Our own script averages the atoms' charges, and gives any maximum of the density on a bond between two like atoms of a non-metal or metalloid to those atoms.", "Electrons between the atoms, as in an electride, count as an atom's unless the density has a maximum there."], "values": {"mean_charges_e": {"Ti": 1.09, "Ga": -0.9, "O": -1.47}, "mean_basin_volumes_Å3": {"Ti": 11.1, "Ga": 18.0, "O": 10.1}}, "structure": {"cell": {"a": 6.823}, "sites": [["Ti", "12d", 0.125, 0.2068, 0.4568], ["Ga", "8c", 0.0703, 0.0703, 0.0703], ["O", "4a", 0.375, 0.375, 0.375]], "relaxed_in": "r²SCAN", "starting_structure": "a calculated one from the Alexandria database"}, "ground_state": {"method": "r²SCAN", "program": "our DFT code", "energy_above_hull_meV_per_atom": 0, "magnetic_order": "none"}, "run_times": {"this_property": ["Our DFT code, r²SCAN single point with Bader charges (24 atoms, 250 k-points): 68 s on 4 vCPUs (AMD EPYC)."]}}